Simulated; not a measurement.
{"material": "HfGe₂ on In₂AsP(001)", "family": "semiconductors under one contact", "design": {"semiconductor": "In2AsP", "face": "(001)", "contact": "HfGe2"}, "name": "HfGe₂ on In₂AsP(001)", "semiconductor": "In2AsP", "semiconductor_face": "(001)", "contact": "HfGe2", "contact_structure": "C49", "contact_space_group": "Cmcm", "spin": "none, so any magnetic order is left out", "terminating_element": null, "segregated_element": null, "method": "Periodic cells of alternating semiconductor and contact, each with two interfaces and its own orientation of the contact, which takes the strain. The learned potential PET-MAD chose each cell's endings and arrangement. Our DFT code then relaxed all but the semiconductor's middle in r²SCAN (PAW, 480 eV). A barrier joins r²SCAN's Fermi level to the bulk's HSE06 band edges through the electrostatic potential in that middle, with spin–orbit coupling in the valence edge. It and the interface energy are means of the cell's two interfaces. The interface energy is against the bulk semiconductor and the strained contact, whose strain energy is the learned potential's, at the chemical potentials given, which are in the middle of any range that is left free, and against the pure element for any added atoms. That with no reservoir has each cell at the potentials that favour it least, of those that the two crystals allow with the difference between the two mixed elements held as given. A relaxation has settled once its forces are under 0.12 eV/Å and the next step promises under 0.03 eV, or once they are under 0.35 eV/Å and two steps have gained under 0.03 eV.", "check_against_measurements": {"summary": "The calculated electron barriers were compared with 84 published values, for cleanly laid metals and a few silicides on 16 semiconductors, and their difference between two semiconductors under one contact was 0.42 eV off (root mean square), or 0.38 eV without two partly finished cases. Diamond, SiC, GaN and ZnO were then set aside, as their barriers had been 0.6 to 1.2 eV off in separate checks of changing the contact, and on the other eleven it was 0.30 eV off, against 0.58 eV for predicting none, with barriers that were 0.16 eV too low on average, and nearly 0.4 eV on ZnS, ZnTe and CdTe. The difference between two contacts on one III–V crystal was worse than predicting none, and so was that between two nitrides or other such compounds on Si or Ge. On Ge, counting a later comparison, six of the seven contacts that were calculated under 0.35 eV measure 0.49 to 0.60. The ordered alloys, InAs, GaSb, AlSb, AlP, BP, BAs, BeTe, CdSe, the polar faces of CdS, compound contacts on any of these but Si and Ge, hole barriers, interface energies and the effect of changing the face are unchecked.", "properties": {"electron barrier": {"bar": "missed, with an error in a change of 0.42 eV, against a bar of 0.40 and 1.50 for predicting no change, once two partly finished cases are counted", "least_change_taken_as_resolved": "0.45 eV"}}, "failed": {"a barrier's change between two contacts on one III–V crystal": "an error in a change of 0.22 eV, against a bar of 0.40 and 0.17 for predicting no change", "a barrier's change between two nitrides or other such compounds on Si or Ge": "an error in a change of 0.36 eV, against a bar of 0.40 and 0.26 for predicting no change"}}, "notes": ["arsenic's chemical potential is against its layers as r²SCAN relaxed them, which lie much further apart than in grey arsenic", "every interface is clean and at 0 K; the search lets the outer 3 to 4 Å of each crystal mix, which for a reactive metal can take up most or all of the contact, as that may be only 11 Å thick", "the search is short and can miss the lowest arrangement, and the barriers have no image lowering or band bending", "the k-mesh is shifted to leave out the zone's centre, so states at a band's very edge aren't sampled; a negative barrier means that the Fermi level lies in the band, and its size is rough", "VASP supplied the band edges' small steps from the k-mesh to the true extrema, and the spin–orbit shift", "the two mixed elements' chemical potentials differ as the energies of formation of InAs and InP do, or as nearly as the contact allows", "In₂AsP is an ordered crystal, which stands for the alloy with equal parts"], "caution": "Some of these results are doubtful; see the notes after them.", "electron_barrier_eV": 0.02, "hole_barrier_eV": 0.74, "hse06_band_gap_eV": 0.75, "interface_energy_J_per_m2": -0.08, "interface_energy_with_no_reservoir_J_per_m2": 0.57, "values_are": "means over the cells", "cells_without_a_result": 0, "barrier_standard_error_eV": 0.14, "barrier_standard_error_is": "from the 0.14 eV by which such a contact's cells usually scatter", "chemical_potentials_against_the_elements_eV": {"In": -0.37, "As": -0.39, "P": -0.37, "Hf": -0.72, "Ge": -0.36}, "cells": [{"contact_face": "(010)", "contact_strains_percent": [1.4, 0.3], "area_angstrom2": 72.2, "formula": "As21Ge30Hf20In36P21", "electron_barrier_eV": 0.02, "hole_barrier_eV": 0.74, "interface_energy_J_per_m2": -0.08, "k_mesh": [4, 4, 1], "largest_force_eV_per_angstrom": 0.035, "relaxation_settled": true, "thickest_mixed_layer_angstrom": 0.0, "contact_atoms": 50, "contact_atoms_over_3.6_angstrom_from_the_semiconductors": 20, "structure_from_the_learned_potential": {"lattice_angstrom": [[8.495, 0.0, 0.0], [0.0, 8.496, 0.0], [-3.0, -0.448, 41.68]], "species": ["Ge", "Ge", "Ge", "Ge", "Ge", "Ge", "Ge", "Ge", "Ge", "Ge", "Hf", "Hf", "Hf", "Hf", "Hf", "P", "P", "P", "P", "P", "In", "In", "In", "In", "As", "As", "As", "As", "In", "In", "In", "In", "P", "P", "P", "P", "In", "In", "In", "In", "As", "As", "As", "As", "In", "In", "In", "In", "P", "P", "P", "P", "In", "In", "In", "In", "As", "As", "As", "As", "In", "In", "In", "In", "P", "P", "P", "P", "In", "In", "In", "In", "As", "As", "As", "As", "In", "In", "In", "In", "P", "P", "P", "P", "In", "In", "In", "In", "As", "As", "As", "As", "As", "Hf", "Hf", "Hf", "Hf", "Hf", "Ge", "Ge", "Ge", "Ge", "Ge", "Ge", "Ge", "Ge", "Ge", "Ge", "Hf", "Hf", "Hf", "Hf", "Hf", "Ge", "Ge", "Ge", "Ge", "Ge", "Ge", "Ge", "Ge", "Ge", "Ge", "Hf", "Hf", "Hf", "Hf", "Hf"], "cartesian_positions_angstrom": [[4.274, 6.385, -17.142], [0.028, 2.14, -17.104], [6.832, 5.557, -17.105], [1.717, 7.218, -17.102], [7.66, 8.082, -17.093], [0.888, 4.69, -17.094], [3.433, 3.827, -17.094], [5.118, 0.454, -17.09], [2.577, 1.289, -17.089], [5.973, 2.985, -17.092], [5.148, 4.742, -14.987], [3.401, 8.024, -14.982], [1.713, 2.994, -14.955], [6.843, 1.277, -14.953], [0.023, 6.383, -14.903], [7.715, 3.821, -14.19], [0.831, 0.447, -14.185], [5.86, 7.261, -14.162], [2.696, 5.497, -14.152], [4.27, 2.14, -13.933], [4.537, 0.075, -12.105], [3.962, 4.177, -12.096], [8.29, 4.905, -11.941], [0.214, 7.854, -11.945], [6.143, 4.372, -10.532], [2.358, 8.383, -10.528], [6.594, 0.117, -10.504], [1.905, 4.14, -10.498], [6.338, 6.471, -8.944], [6.379, 2.244, -8.961], [2.156, 6.285, -8.943], [2.114, 2.013, -8.959], [8.495, 6.372, -7.501], [8.495, 2.124, -7.501], [4.247, 6.372, -7.501], [4.247, 2.124, -7.501], [0.0, 0.0, -6.048], [8.495, 4.248, -6.048], [4.247, 0.0, -6.048], [4.247, 4.248, -6.048], [6.371, 8.496, -4.501], [6.371, 4.248, -4.501], [2.124, 8.496, -4.501], [2.124, 4.248, -4.501], [6.371, 6.372, -2.952], [6.371, 2.124, -2.952], [2.124, 6.372, -2.952], [2.124, 2.124, -2.952], [8.495, 6.372, -1.5], [8.495, 2.124, -1.5], [4.247, 6.372, -1.5], [4.247, 2.124, -1.5], [0.0, 0.0, -0.047], [8.495, 4.248, -0.047], [4.247, 0.0, -0.047], [4.247, 4.248, -0.047], [6.371, 8.496, 1.5], [6.371, 4.248, 1.5], [2.124, 8.496, 1.5], [2.124, 4.248, 1.5], [6.371, 6.372, 3.048], [6.371, 2.124, 3.048], [2.124, 6.372, 3.048], [2.124, 2.124, 3.048], [8.495, 6.372, 4.501], [8.495, 2.124, 4.501], [4.247, 6.372, 4.501], [4.247, 2.124, 4.501], [0.0, 0.0, 5.954], [8.495, 4.248, 5.954], [4.247, 0.0, 5.954], [4.247, 4.248, 5.954], [6.371, 8.496, 7.501], [6.371, 4.248, 7.501], [2.124, 8.496, 7.501], [2.124, 4.248, 7.501], [6.275, 6.379, 9.057], [6.458, 2.117, 9.06], [2.029, 6.34, 9.03], [2.211, 2.156, 9.031], [4.135, 6.194, 10.507], [0.106, 2.284, 10.51], [8.4, 6.5, 10.515], [4.334, 1.982, 10.516], [3.595, 8.343, 11.835], [0.653, 0.134, 11.836], [8.473, 4.424, 12.018], [4.258, 4.056, 12.022], [6.371, 4.233, 13.917], [1.282, 5.839, 14.118], [2.974, 2.623, 14.121], [4.704, 7.656, 14.139], [8.04, 0.809, 14.139], [2.124, 8.48, 14.931], [5.512, 1.686, 15.016], [7.232, 6.78, 15.016], [3.8, 5.094, 15.032], [0.452, 3.37, 15.034], [0.433, 7.622, 17.13], [3.816, 0.843, 17.13], [2.961, 6.793, 17.136], [5.527, 5.931, 17.14], [1.293, 1.676, 17.135], [7.219, 2.535, 17.14], [8.064, 5.077, 17.142], [4.687, 3.393, 17.143], [6.374, 8.483, 17.145], [2.126, 4.232, 17.172], [6.373, 4.23, 19.305], [1.271, 5.934, 19.301], [8.075, 0.829, 19.286], [4.668, 7.633, 19.287], [2.979, 2.528, 19.299], [7.219, 6.783, 19.98], [2.125, 8.479, 19.986], [0.428, 3.376, 19.987], [5.526, 1.678, 19.985], [3.823, 5.082, 19.983], [5.52, 5.939, 21.737], [0.42, 7.636, 21.742], [7.219, 2.533, 21.746], [3.824, 0.844, 21.744], [2.125, 4.239, 21.74], [6.368, 8.482, 22.439], [1.273, 1.688, 22.428], [8.063, 5.081, 22.42], [4.673, 3.392, 22.439], [2.976, 6.796, 22.421]]}, "structure_relaxed_in_r2scan": {"lattice_angstrom": [[8.495, 0.0, 0.0], [0.0, 8.496, 0.0], [-2.995, -0.449, 41.753]], "species": ["Ge", "Ge", "Ge", "Ge", "Ge", "Ge", "Ge", "Ge", "Ge", "Ge", "Hf", "Hf", "Hf", "Hf", "Hf", "P", "P", "P", "P", "P", "In", "In", "In", "In", "As", "As", "As", "As", "In", "In", "In", "In", "P", "P", "P", "P", "In", "In", "In", "In", "As", "As", "As", "As", "In", "In", "In", "In", "P", "P", "P", "P", "In", "In", "In", "In", "As", "As", "As", "As", "In", "In", "In", "In", "P", "P", "P", "P", "In", "In", "In", "In", "As", "As", "As", "As", "In", "In", "In", "In", "P", "P", "P", "P", "In", "In", "In", "In", "As", "As", "As", "As", "As", "Hf", "Hf", "Hf", "Hf", "Hf", "Ge", "Ge", "Ge", "Ge", "Ge", "Ge", "Ge", "Ge", "Ge", "Ge", "Hf", "Hf", "Hf", "Hf", "Hf", "Ge", "Ge", "Ge", "Ge", "Ge", "Ge", "Ge", "Ge", "Ge", "Ge", "Hf", "Hf", "Hf", "Hf", "Hf"], "cartesian_positions_angstrom": [[4.272, 6.382, -17.15], [0.025, 2.135, -17.126], [6.834, 5.546, -17.116], [1.709, 7.216, -17.113], [7.657, 8.084, -17.111], [0.888, 4.68, -17.111], [3.437, 3.817, -17.12], [5.106, 0.45, -17.117], [2.564, 1.286, -17.109], [5.979, 2.982, -17.111], [5.132, 4.746, -15.017], [3.412, 8.016, -15.012], [1.704, 2.974, -14.985], [6.84, 1.294, -14.984], [0.022, 6.38, -14.925], [7.732, 3.832, -14.204], [0.808, 0.434, -14.201], [5.838, 7.288, -14.171], [2.708, 5.472, -14.165], [4.268, 2.132, -13.941], [4.561, 0.078, -12.108], [3.946, 4.172, -12.106], [8.292, 4.905, -11.961], [0.219, 7.85, -11.965], [6.14, 4.365, -10.532], [2.366, 8.385, -10.528], [6.603, 0.111, -10.491], [1.903, 4.141, -10.489], [6.335, 6.462, -8.95], [6.381, 2.238, -8.963], [2.16, 6.288, -8.949], [2.114, 2.013, -8.961], [8.495, 6.372, -7.501], [8.495, 2.124, -7.501], [4.247, 6.372, -7.501], [4.247, 2.124, -7.501], [0.0, 0.0, -6.048], [8.495, 4.248, -6.048], [4.247, 0.0, -6.048], [4.247, 4.248, -6.048], [6.371, 8.496, -4.501], [6.371, 4.248, -4.501], [2.124, 8.496, -4.501], [2.124, 4.248, -4.501], [6.371, 6.372, -2.952], [6.371, 2.124, -2.952], [2.124, 6.372, -2.952], [2.124, 2.124, -2.952], [8.495, 6.372, -1.5], [8.495, 2.124, -1.5], [4.247, 6.372, -1.5], [4.247, 2.124, -1.5], [0.0, 0.0, -0.047], [8.495, 4.248, -0.047], [4.247, 0.0, -0.047], [4.247, 4.248, -0.047], [6.371, 8.496, 1.5], [6.371, 4.248, 1.5], [2.124, 8.496, 1.5], [2.124, 4.248, 1.5], [6.371, 6.372, 3.048], [6.371, 2.124, 3.048], [2.124, 6.372, 3.048], [2.124, 2.124, 3.048], [8.495, 6.372, 4.501], [8.495, 2.124, 4.501], [4.247, 6.372, 4.501], [4.247, 2.124, 4.501], [0.0, 0.0, 5.954], [8.495, 4.248, 5.954], [4.247, 0.0, 5.954], [4.247, 4.248, 5.954], [6.371, 8.496, 7.501], [6.371, 4.248, 7.501], [2.124, 8.496, 7.501], [2.124, 4.248, 7.501], [6.274, 6.379, 9.062], [6.464, 2.117, 9.065], [2.029, 6.336, 9.035], [2.217, 2.159, 9.036], [4.134, 6.186, 10.501], [0.113, 2.301, 10.504], [8.401, 6.516, 10.502], [4.338, 1.975, 10.506], [3.598, 8.338, 11.84], [0.654, 0.147, 11.84], [8.464, 4.452, 12.004], [4.271, 4.038, 12.011], [6.374, 4.235, 13.918], [1.252, 5.826, 14.116], [2.998, 2.638, 14.124], [4.689, 7.678, 14.147], [8.056, 0.79, 14.148], [2.125, 8.481, 14.955], [5.525, 1.678, 15.03], [7.221, 6.787, 15.031], [3.789, 5.092, 15.045], [0.462, 3.375, 15.047], [0.427, 7.625, 17.141], [3.824, 0.843, 17.14], [2.962, 6.795, 17.136], [5.529, 5.939, 17.146], [1.288, 1.672, 17.136], [7.218, 2.53, 17.147], [8.06, 5.067, 17.152], [4.689, 3.398, 17.15], [6.372, 8.481, 17.152], [2.126, 4.232, 17.169], [6.376, 4.234, 19.31], [1.276, 5.942, 19.304], [8.073, 0.837, 19.298], [4.669, 7.632, 19.3], [2.975, 2.526, 19.296], [7.221, 6.787, 19.992], [2.127, 8.484, 19.995], [0.426, 3.384, 19.988], [5.523, 1.685, 19.998], [3.824, 5.081, 19.986], [5.52, 5.935, 21.769], [0.425, 7.635, 21.775], [7.227, 2.533, 21.778], [3.826, 0.833, 21.78], [2.127, 4.233, 21.769], [6.372, 8.48, 22.483], [1.278, 1.686, 22.478], [8.064, 5.084, 22.477], [4.678, 3.385, 22.48], [2.983, 6.782, 22.48]]}}], "notes_on_the_results": {"notes": ["in cell 1 the two interfaces together are rich in the semiconductor's anions, as the search could choose among a face's endings and add atoms; a real contact with fewer to draw on could have another barrier", "at electron barriers under 0.10 eV the Fermi level is inside r²SCAN's own conduction band, whose electrons may hold the barrier up", "a negative interface energy may mean that the two crystals gain by reacting, or may come from where a free chemical potential was put in its range. The barrier is that of the arrangements found, and another search could give a different one", "the search could add or remove atoms at the chemical potentials given, as if from a reservoir, and the interface energy includes what that gained; had the two crystals been their only source, with pure elements left over or the alloy's proportions shifted, the same cells would give 0.57 J/m², or less if those elements reacted in turn", "along (001) this ordered alloy is a stack of pure planes, and the search tried only three of each face's four endings, so which parent compound's layer meets the contact, and a surplus of up to a plane, may come from that limit or from only a slight preference"]}, "run_times": ["structure search with the learned potential PET-MAD (128 atoms): 985 s on 16 vCPUs (AMD EPYC).", "r²SCAN relaxation in our DFT code (128 atoms): 168 s on 16 vCPUs (AMD EPYC).", "r²SCAN single point in our DFT code (128 atoms): 1,319 s on 16 vCPUs (AMD EPYC)."]}